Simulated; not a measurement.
{"formula": "ZnAl2S4", "space_group": "Fd-3m", "property": "point defect", "of": {"defect": "Li on Zn's site"}, "method": {"name": "DD-RSH-CAM supercell at one k-point, with the atoms held where r²SCAN left them after a search in PBEsol, and corrected for its size", "program": "VASP 6.6.1, with our DFT code for the band gap and the permittivities, and pydefect 0.10.1 for the correction", "known_error": "Four deep acceptors' levels were 0.4 to 1.2 eV deeper than measured."}, "notes": ["Charges from +1 to −1 were calculated, in a supercell of 56 atoms whose images lie 10.0 Å apart. There, at one mean-value k-point, away from Γ, VASP relaxed seven defect structures with PBEsol, and then, with r²SCAN, the best at each charge that the defect held. A relaxation stops, often at its first step in the second functional, once it is predicted to gain under 4 meV more in the first or 8 meV in the second, and that gain is counted. One that runs out of steps may have up to 50 meV left. The size correction (after Kumagai and Oba) uses a static permittivity of 10.6.", "This Li has no valence electron left to give once the defect's charge is −1, so at +1 the further holes are on the host's atoms, some of which may have formed a new bond. Only the nearest neighbours are listed, so longer bonds may be left out.", "The remaining notes are on the crystal's structure and ground state.", "The gap in r²SCAN is typically 20 to 30% too narrow, by our tests."], "values": {"host_band_gap_eV": 3.86, "stable_charges": [1, -1], "transition_levels": [{"charges": "+1/-1", "above_valence_band_eV": 0.79, "below_conduction_band_eV": 3.07}]}, "structure": {"origin_choice": 2, "cell": {"a": 10.017}, "sites": [["Zn", "8a", 0.125, 0.125, 0.125], ["Al", "16d", 0.5, 0.5, 0.5], ["S", "32e", 0.2593, 0.2593, 0.2593]], "relaxed_in": "r²SCAN", "starting_structure": "a measured one from the Crystallography Open Database"}, "ground_state": {"method": "r²SCAN", "program": "our DFT code", "energy_above_hull_meV_per_atom": 0, "magnetic_order": "none"}, "notes_on_the_results": {"notes": ["VASP then ran DD-RSH-CAM on two of the defect's structures and on the perfect cell, with the atoms held. Those are the states that were stable in r²SCAN or might become so, and the hybrid hasn't tested any other charge. The valence-band top is the perfect cell's highest level, moved by r²SCAN's step from its k-point to the true top, and the gap of 3.9 eV is DD-RSH-CAM's by our DFT code. DD-RSH-CAM's share of exact exchange falls from 100% at short range to 17% at long range, which is the inverse of the crystal's electronic permittivity, and is half way between at 0.4 Å.", "As the Fermi level rises through the gap, the defect's charge goes from +1 to −1. (+1/−1) lies 0.79 eV above the valence-band top and 3.07 eV below the conduction-band bottom. It takes more than one electron at once (negative U), and there the charge 0 lies 0.72 eV higher by a hydrogen-like estimate.", "Counting from the valence-band top, the study from r²SCAN's energies, in HSE06's gap of 3.4 eV, has (+1/−1) at 0.47 eV. That puts (+1/−1) 2.96 eV below HSE06's conduction-band bottom.", "At a charge of −1, it has 4 S at 2.36 Å, where Zn had 4 S at 2.33 Å. At a charge of +1, it has 4 S at 2.29 to 2.41 Å, where Zn had 4 S at 2.33 Å, and 2 S atoms have moved 0.7 to 0.8 Å off their sites."]}, "run_times": {"this_property": ["Our DFT code, r²SCAN DFPT permittivity and Born charges with their ground state (14 atoms, 4×4×4 k-mesh, further k-points of its own for the field's response): 13 s on 16 vCPUs (AMD EPYC).", "Our DFT code, RPA@r²SCAN dielectric matrix at one q-point with its ground state (14 atoms, 4 k-points, 1,048 empty bands, 150 eV screening cutoff): 24 s on 16 vCPUs (AMD EPYC).", "Our DFT code, DD-RSH-CAM single point (14 atoms, 4×4×4 k-mesh): 21 s on 16 vCPUs (AMD EPYC).", "Our DFT code, DD-RSH-CAM's screened stand-in single point with band energies (14 atoms, 4×4×4 k-mesh, bands at 1 k-point): 42 s on 16 vCPUs (AMD EPYC).", "Our DFT code, r²SCAN single point (14 atoms, 4×4×4 k-mesh): 5 s on 4 vCPUs (Intel Xeon).", "Our DFT code, HSE06 single point with band energies (14 atoms, 4×4×4 k-mesh, bands at 1 k-point): 45 s on 16 vCPUs (Intel Xeon).", "Our DFT code, r²SCAN single point with band energies (14 atoms, 4×4×4 k-mesh, bands at 4 k-points): 5 s on 4 vCPUs (Intel Xeon).", "Our DFT code, r²SCAN DFPT Γ-point phonons, permittivity and Born charges with their ground state (14 atoms, 4×4×4 k-mesh, further k-points of its own for the field's response): 23 s on 16 vCPUs (Intel Xeon).", "pydefect, finite-size charge corrections, 8 runs: 2 to 3 s each on 4 vCPUs, summing to 17 s.", "Its runs, timed or not, include those on the perfect crystal, and the semilocal search for the defect's structures."]}}